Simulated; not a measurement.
{"formula": "Rb2Mg5As4", "space_group": "Cmcm", "property": "spin–orbit splittings at the band edges", "method": {"name": "r²SCAN with spin–orbit coupling", "program": "dft", "known_error": "In our tests on 11 semiconductors with no atom heavier than tellurium, r²SCAN's split-off energies were typically 5% under the measured ones (in Carrier and Wei, arXiv:cond-mat/0403409), while its gaps are usually too narrow, and its spin splittings have had only one test against measurement (Sakano et al., arXiv:1205.3005)."}, "notes": ["The bands, and so the gap, were made self-consistent with spin–orbit coupling, with no atom moved.", "The crystal has an inversion, which with time reversal keeps every level twofold, so no band's spins are split.", "The remaining notes are on the crystal's structure and ground state.", "The gap in r²SCAN+rVV10 is typically 20 to 30% too narrow, by our tests."], "structure": {"cell": {"a": 12.218, "b": 7.332, "c": 12.309}, "sites": [["Rb", "8e", 0.2123, 0, 0], ["Mg", "4c", 0, 0.0061, 0.25], ["Mg", "8f", 0, 0.3588, 0.6093], ["Mg", "8g", 0.1441, 0.3741, 0.25], ["As", "8f", 0, 0.2726, 0.0964], ["As", "8g", 0.1567, 0.7452, 0.25]], "relaxed_in": "r²SCAN+rVV10", "starting_structure": "a guess, made by putting other elements into another crystal's structure, and relaxing or resizing it with learned potentials"}, "values": {"r²SCAN_gap_without_the_coupling_eV": 2.0, "r²SCAN_gap_with_the_coupling_eV": 1.94, "valence_top_at": "Γ", "conduction_bottom_at": "Γ", "valence_spin_splitting_meV": 0, "valence_spin_splitting_coefficient_α_eV_Å": 0, "conduction_spin_splitting_meV": 0, "conduction_spin_splitting_coefficient_α_eV_Å": 0}, "ground_state": {"method": "r²SCAN+rVV10", "program": "dft", "energy_above_hull_meV_per_atom": 0, "magnetic_order": "none"}, "notes_on_the_results": {"notes": ["Without the coupling, neither edge is a threefold level that lies clear of the other bands, so no split-off energy is given."]}, "run_times": {"this_property": ["r²SCAN single point (22 atoms, 16 k-points): 16 s on 4 vCPUs (Intel Xeon).", "r²SCAN single point (22 atoms, 81 k-points): 9 s on 16 vCPUs (AMD EPYC).", "r²SCAN single point with band energies, 2 runs (22 atoms, 16 k-points): 6 s (bands at 17 k-points) and 18 s (bands at 43 k-points) on 16 vCPUs.", "r²SCAN single point with band energies (22 atoms, 16 k-points, bands at 8 k-points): 28 s on 4 vCPUs (Intel Xeon).", "r²SCAN+SOC single point with band energies (22 atoms, 16 k-points, with a search for the band edges over many further k-points): 60 s on 16 vCPUs (Intel Xeon).", "Together these used 28 vCPU-minutes."]}}